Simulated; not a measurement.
{"formula": "AgMoF6", "space_group": "P-1", "property": "magnetic ordering temperature, exchange couplings and magnons", "method": {"name": "r²SCAN+U (U = 2.7 eV on Mo) fit to collinear orders' energies, with a classical Monte Carlo", "program": "The DFT code and UppASD 6.0.2", "known_error": "On oxides and fluorides with a U it was mostly too low, and came within a quarter of the measured ordering temperature for 7 of 9 in our first test but only 1 of 11 in a second, where it gave 0.1 to 2 times the measured one, and it was far too high for a ferromagnetic iodide."}, "notes": ["These values belong to the calculated collinear order, which may well not be the real one, and another order would have others.", "The couplings are from the energies of collinear orders, with the relaxed crystal held. 20 runs were made, in cells of up to 32 atoms. The k-meshes have 24 to 60 points.", "The model leaves out anisotropy, which can hold a collinear order against a small gain.", "The Curie–Weiss temperature is much rougher than an ordering temperature, and can have the wrong sign where couplings compete.", "A coupling's neighbours are the number of such pairs that an atom of its first site has, on average.", "With the same couplings, quantum spins S would have mean-field and Curie–Weiss temperatures (S + 1)/S times as large as these classical ones.", "With a U the couplings and magnons may still be too strong. Classical spins order too low, which can hide that in the temperature.", "The remaining notes are on the crystal's structure and ground state.", "The gap in r²SCAN+U may be too narrow, but a U on Mo or W can also open a gap in a crystal that is really a metal.", "r²SCAN+U can choose the wrong magnetic order, or give one to a crystal that really has none.", "A U can give moments to a compound with one d electron that really has none, as it does the metal SrVO₃, and VO₂, whose ions really pair.", "With a U, an order of the d orbitals can distort a crystal far more than it really does."], "caution": "Some of these results are doubtful; see the notes after them.", "values": {"curie_temperature_K": null, "mean_field_temperature_K": null, "curie_weiss_temperature_K": -0.26, "model_keeps_the_order": false, "magnon_bandwidth_meV": null, "mean_spins_with_what_they_induce_μB": {"Mo": 1.0}, "chief_couplings": [{"pair": "Mo–Mo", "distance_Å": 5.11, "neighbours": 2, "J_meV": -0.05}, {"pair": "Mo–Mo", "distance_Å": 5.25, "neighbours": 2, "J_meV": 0.01}, {"pair": "Mo–Mo", "distance_Å": 5.29, "neighbours": 2, "J_meV": -0.05}, {"pair": "Mo–Mo", "distance_Å": 6.06, "neighbours": 2, "J_meV": 0.05}, {"pair": "Mo–Mo", "distance_Å": 6.06, "neighbours": 2, "J_meV": 0.03}, {"pair": "Mo–Mo", "distance_Å": 6.09, "neighbours": 2, "J_meV": -0.05}, {"pair": "Mo–Mo", "distance_Å": 7.94, "neighbours": 2, "J_meV": 0.02}]}, "structure": {"cell": {"a": 5.11, "b": 5.252, "c": 6.049, "alpha": 64.77, "beta": 65.17, "gamma": 61.33}, "sites": [["Ag", "1a", 0, 0, 0], ["Mo", "1h", 0.5, 0.5, 0.5], ["F", "2i", 0.1225, 0.448, 0.7114], ["F", "2i", 0.287, 0.8678, 0.2821], ["F", "2i", 0.4367, 0.7166, 0.709]], "relaxed_in": "r²SCAN+U (U = 2.7 eV on Mo)", "starting_structure": "a calculated one from the Open Quantum Materials Database"}, "ground_state": {"method": "r²SCAN+U", "program": "dft", "energy_above_hull_meV_per_atom": 0, "magnetic_order": "ferromagnetic", "kind_of_order_is_decided_in_this_method": false}, "notes_on_the_results": {"notes": ["They are fitted to E = −Σ J e·e over pairs of unit vectors, so a positive J favours parallel spins. There are 7 couplings, out to 7.9 Å, which take in those of longer bonds. The fit misses the energies by 0.00 meV per spin, where those energies span 0.32 meV per spin. One of the orders lies 0.19 meV per spin below the calculated order.", "All of one atom's couplings add up to: Mo −0.07 meV.", "Cooled in UppASD, the model ends in a spiral with a period of about 9.2 Å, 0.21 meV per spin below this order. In that state the Mo–Mo pairs at 5.11 Å that are parallel in this order have a mean cosine of −0.65, and the Mo–Mo pairs at 5.29 Å that are parallel in this order have a mean cosine of −0.96.", "In a classical Monte Carlo (UppASD) the cooled state orders at 0.90 K, against 1.3 K in mean field. Since that state isn't the collinear order that was calculated, neither of its temperatures is given as a value.", "The remaining notes are on the crystal's structure and ground state.", "The crystal's relaxation began in space group R-3 with 8 atoms in the primitive cell, and didn't keep that symmetry.", "The magnetic order is undecided, since the lowest states are too close to rank with confidence.", "The gap depends on the order: in r²SCAN+U and on the same k-points, another state, with opposed spins and no net moment, has a gap that is 0.25 eV wider."]}, "run_times": {"this_property": ["r²SCAN+U single point, 18 runs (spin-polarised): from 7 s (16 atoms, 48 k-points) to 18 s (32 atoms, 24 k-points) on 16 vCPUs, summing to 3.7 min.", "r²SCAN+U single point, 2 runs (16 atoms, 36 k-points, spin-polarised): 19 to 22 s each on 4 vCPUs (AMD EPYC).", "UppASD, classical Heisenberg Monte Carlo temperature scan with the model's ground state (1 spin and 7 couplings per cell, supercells of some thousands of spins): 41 s on 16 vCPUs (Intel Xeon).", "Together these used 72 vCPU-minutes."]}}